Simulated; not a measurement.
{"formula": "Cr2TiO5", "space_group": "Cmcm", "property": "lattice thermal conductivity", "of": {"temperature_K": 300}, "method": {"name": "the phonons' Boltzmann equation with three-phonon, four-phonon and isotope scattering but none by spins, and wave-like tunnelling between branches, on forces from r²SCAN+U", "program": "The DFT code, phono3py 4.13 and FourPhonon 1.3, with our own scripts for the force constants", "known_error": "In our test of r²SCAN near 300 K on 44 crystals that are bonded in three dimensions, it lay typically 13% above single crystals' measured values and 50% above polycrystals', and one in ten was off by a factor of 2. None of those was a metal or a magnet, or held hydrogen."}, "notes": ["The conductivity is a mean over directions, for the perfect lattice as it is at 0 K, whether or not that survives to this temperature.", "The force constants were fitted to the forces in 86 randomly displaced supercells, with Born charges found by perturbation theory with PBEsol+U, on the crystal as relaxed in that, with a U of 2.8 eV on Cr.", "The forces are those of the ferromagnetic state that was calculated, at 0 K. Heat that the spins carry is left out, and so is their scattering of phonons. That scattering would lower the lattice's part, above all where the spins are disordered. In our test at 300 K, MnF₂, MnO and MnTe, and NiO and Fe₂O₃ with a U, came out at 0.7 to 1.4 times their measured conductivities, but Cr₂O₃ at 3.4 times.", "The strongest bonds set the cubic forces' share, which says little of a loosely held atom.", "The carriers' medians are weighted by the heat that each mode carries, and that of the free path needn't be the product of the other two. These medians follow whichever modes still carry the heat, so more scattering can raise them.", "Branches are counted from the lowest at each wavevector.", "The phonons' mesh has 550 wavevectors, and a listed mode's share of the heat is that of all its equivalent wavevectors together. The modes nearest Γ also stand for the longer waves that the mesh misses, so their shares, and those of the lowest frequencies, depend on the mesh.", "Tunnelling between branches is in the conductivity, and is left out of the shares of the heat and of the medians.", "The crystal is taken as perfectly ordered, and any mixing of its elements on one kind of site, as in a solid solution, would usually lower the conductivity, and greatly if their masses differ widely.", "An element's sites are numbered in the order in which the structure lists them.", "The heat capacity and the diffusivity too are the vibrations' alone.", "Wavevectors q are in the reciprocal axes of the conventional cell.", "The remaining notes are on the crystal's structure and ground state.", "In our tests on oxides, the gap in r²SCAN with a U missed measured ones by 0.5 eV on average, and was about as often too wide as too narrow.", "r²SCAN+U can choose the wrong magnetic order, or give one to a crystal that really has none."], "structure": {"cell": {"a": 3.831, "b": 9.549, "c": 9.668}, "sites": [["Cr", "8f", 0, 0.1431, 0.0583], ["Ti", "4c", 0, 0.8094, 0.25], ["O", "4c", 0, 0.2436, 0.25], ["O", "8f", 0, 0.0501, 0.6199], ["O", "8f", 0, 0.314, 0.5685]], "relaxed_in": "r²SCAN+U (U = 1 eV on Cr and 1.4 eV on Ti)", "starting_structure": "a calculated one from the Open Quantum Materials Database"}, "values": {"conductivity_W_per_m_K": 30, "conductivity_by_axis_W_per_m_K": {"a": 31, "b": 29, "c": 32}, "isotopically_pure_conductivity_W_per_m_K": 31, "conductivity_in_100_nm_grains_W_per_m_K": 14, "conductivity_by_axis_within_one_100_nm_grain_W_per_m_K": {"a": 15, "b": 13, "c": 15}, "frequency_below_which_heat_is_carried_in_100_nm_grains_cm-1": {"50%": 138, "90%": 323}, "percent_of_heat_by_the_lowest_three_branches_in_100_nm_grains": 55, "lattice_thermal_diffusivity_mm2_per_s": 11, "isochoric_heat_capacity_MJ_per_m3_K": 2.69, "heat_carriers": {"median_free_path_nm": 120, "median_speed_km_per_s": 4.3, "median_lifetime_ps": 23, "percent_of_heat_capacity_that_carries_half_the_heat": 0.74}, "frequency_below_which_heat_is_carried_cm-1": {"50%": 85, "90%": 251}, "percent_of_heat_by_frequency_cm-1": {"0 to 50": 25, "50 to 100": 32, "100 to 150": 21, "150 to 200": 8, "200 to 250": 4, "250 to 300": 3, "300 to 350": 3, "over 350": 3}, "percent_of_heat_by_branch": {"1": 40, "2": 20, "3": 16, "4": 4, "5": 4, "6": 2, "7 to 48": 14}, "modes_that_carry_the_most_heat": [{"branch": 2, "at": "q = (1/11, 0, 0)", "equivalent_wavevectors": 2, "frequency_cm-1": 37, "speed_km_per_s": 4.7, "lifetime_ps": 380, "percent_of_heat": 4.8}, {"branch": 1, "at": "q = (0, 0, 1/5)", "equivalent_wavevectors": 2, "frequency_cm-1": 33, "speed_km_per_s": 4.7, "lifetime_ps": 380, "percent_of_heat": 4.1}, {"branch": 1, "at": "q = (0, 1/5, 0)", "equivalent_wavevectors": 2, "frequency_cm-1": 23, "speed_km_per_s": 3.2, "lifetime_ps": 800, "percent_of_heat": 4.1}, {"branch": 1, "at": "q = (0, 1/5, 1/5)", "equivalent_wavevectors": 4, "frequency_cm-1": 40, "speed_km_per_s": 4.2, "lifetime_ps": 260, "percent_of_heat": 4.0}, {"branch": 1, "at": "q = (1/11, 0, 0)", "equivalent_wavevectors": 2, "frequency_cm-1": 25, "speed_km_per_s": 3.4, "lifetime_ps": 450, "percent_of_heat": 3.0}, {"branch": 3, "at": "q = (0, 1/5, 0)", "equivalent_wavevectors": 2, "frequency_cm-1": 57, "speed_km_per_s": 8.1, "lifetime_ps": 84, "percent_of_heat": 2.7}, {"branch": 1, "at": "q = (1/11, 1/5, 1/5)", "equivalent_wavevectors": 8, "frequency_cm-1": 57, "speed_km_per_s": 4.6, "lifetime_ps": 71, "percent_of_heat": 2.4}, {"branch": 2, "at": "q = (0, 1/5, 1/5)", "equivalent_wavevectors": 4, "frequency_cm-1": 49, "speed_km_per_s": 4.9, "lifetime_ps": 82, "percent_of_heat": 1.7}], "heat_capacity_weighted_anharmonic_linewidth_percent_of_frequency": 0.92, "cubic_forces_at_classical_thermal_displacements_percent_of_harmonic": 13, "four_phonon_percent_of_heat_carrying_phonons_scattering": 3, "tunnelling_percent_of_conductivity": 2}, "ground_state": {"method": "r²SCAN+U", "program": "dft", "energy_above_hull_meV_per_atom": 43, "magnetic_order": "ferromagnetic"}, "notes_on_the_results": {"notes": ["The conductivity would be 3% higher without four-phonon scattering, and unchanged in the relaxation-time approximation.", "Our own correction for the longest sound waves, which phono3py's mesh samples poorly, gives 15% of the conductivity.", "The grains' walls are taken to scatter every phonon. The conductivity in grains includes 0.52 W/(m K) of tunnelling, which was calculated again with the walls' scattering added to the modes' widths. The values by axis within one grain include tunnelling.", "By the fitted force constants, the lowest optical mode at Γ is 143 cm⁻¹, moving the atoms mostly along a, with 61% of its kinetic energy on Cr and 39% on O (27% on O2 and 12% on O3); and the lowest mode of the waves that double the cell, at q = (0, 0, 1/2), is 80 cm⁻¹, moving the atoms mostly along a, with 43% of its kinetic energy on Cr, 33% on O (16% on O2 and 12% on O3) and 23% on Ti. A mode can be low because its atoms are heavy, so these shares needn't show which atom is held most loosely.", "A separate calculation of its harmonic spectrum, by frozen waves, found no imaginary mode at its own wavevectors.", "The remaining notes are on the crystal's structure and ground state.", "The gap depends on the magnetic order: on the k-points of the final runs in r²SCAN+U, an order with opposed spins at +3.7 meV per Cr has a gap about 0.3 eV wider than the given order's."]}, "run_times": {"this_property": ["Drawing of randomly displaced supercells: 2 s on 4 vCPUs (AMD EPYC).", "r²SCAN+U single point, 90 runs (spin-polarised): from 18 s (48 atoms, 16 k-points) to 1.7 min (80 atoms, 30 k-points) on 16 vCPUs (AMD EPYC), summing to 52 min.", "PBEsol+U single point, 2 runs (16 atoms, spin-polarised): 11 s (48 k-points) and 28 s (240 k-points) on 4 vCPUs (AMD EPYC).", "PBEsol+U relaxation (16 atoms, 48 k-points, spin-polarised, 5 steps): 18 s on 4 vCPUs (AMD EPYC).", "PBEsol+U single point with band energies (16 atoms, 240 k-points, bands at 84 k-points, spin-polarised): 19 s on 16 vCPUs (AMD EPYC).", "PBEsol+U single point with band energies (16 atoms, 240 k-points, bands at 4 k-points, spin-polarised): 29 s on 4 vCPUs (AMD EPYC).", "PBEsol+U DFPT permittivity and Born charges with their ground state (16 atoms, 128 k-points, further k-points of its own for the field's response, spin-polarised): 60 s on 16 vCPUs (AMD EPYC).", "phono3py and FourPhonon, phonon Boltzmann transport with three-phonon scattering and randomly sampled four-phonon processes, after a fit of force constants to given forces (16 atoms, 550 three-phonon q-points): 3.9 min on 16 vCPUs (AMD EPYC).", "Together these used 15 vCPU-hours."]}}